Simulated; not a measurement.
{"material": "amorphous Si₀.₇Ca₀.₃O₁.₇ on GaAs", "family": "amorphous insulators on silicon, germanium and other cubic channels", "design": {"channel": "GaAs", "host": "Si", "guest": "Ca", "share": 0.3, "nitrogen": 0}, "what": "one cell of amorphous Si₀.₇Ca₀.₃O₁.₇", "formula": "Ca13O73Si30", "method": "Quenched from the melt with the learned potential PET-MAD, which also gave the vibrations, and relaxed with its cell in r²SCAN (our DFT code). The gap with vibrations is from one snapshot, so its difference from the gap at rest is noisy. A gap is at Γ. It passes over one filled level for every 20 anions, and up to as many empty ones that are spread over fewer than ten atoms. The optical permittivity is from r²SCAN in VASP.", "check_against_measurements": {"summary": "This method failed its check, against internal photoemission from one group on 12 channels and photoemission from seven groups on silicon. Between channels, a change in the insulator's conduction edge over the channel's valence edge was 0.68 eV off (root mean square), where 0.5 was allowed and predicting no change gives 0.70. A change of insulator was 0.69 eV off for electrons, against 0.64, and 0.87 for holes, against 0.92. Without silica, both were about twice as far off as predicting no change. Against internal photoemission, the conduction edges of insulators other than silica lay 0.5 eV too low on silicon, on average, and 0.5 eV too high on germanium. Barriers for holes were 0.7 eV too high on average, and Al₂O₃'s and HfO₂'s on silicon 0.9 to 2.3 eV too high. Nine of the alloy channels weren't compared, SiGe among them. The channel's gap, which the barrier for electrons subtracts, is unchecked, as are the density, the permittivity and the bonds.", "properties": {}}, "caveats": ["By our own rule, a cell is partly crystallised if its cations' strongest Bragg peak is over half a perfect crystal's. Glassy ones have 0.15 to 0.4 of it, and some lie between.", "The hybrid's gaps of these glasses can miss those of real films by about 2 eV either way. Silica's is 9.9 eV against a measured 8.9 (Afanas'ev and Stesmans, 2000)."], "quench_ps": 13.8, "partly_crystallised": false, "density_g_cm3": 2.352, "optical_permittivity_zz": 2.317, "gap_ev": {"r2scan": 4.855, "hse06": 5.899, "dielectric_dependent_pbe0": 8.436, "dielectric_dependent_pbe0_with_vibrations": 8.218}, "cations": {"Ca": {"anions_around": 5.308, "median_bond_angstrom": 2.347}, "Si": {"anions_around": 3.967, "median_bond_angstrom": 1.628}}, "largest_force_left_ev_angstrom": 0.255, "structure_from_learned_potential": {"lattice_angstrom": [[12.367, 0.0, 0.0], [0.0, 12.367, 0.0], [0.0, 0.0, 12.367]], "sites_fractional": [["Ca", 0.1954, 0.3778, 0.3826], ["O", 0.1683, 0.005, 0.5187], ["O", 0.0175, 0.7341, 0.3877], ["O", 0.5593, 0.4168, 0.3918], ["O", 0.4764, 0.3891, 0.9151], ["O", 0.1484, 0.7487, 0.8272], ["Ca", 0.0205, 0.8907, 0.4737], ["Ca", 0.7041, 0.5148, 0.422], ["O", 0.2396, 0.4794, 0.5231], ["Si", 0.8711, 0.0776, 0.2773], ["O", 0.3263, 0.8242, 0.2391], ["O", 0.4152, 0.5572, 0.1155], ["Si", 0.2253, 0.2887, 0.7646], ["Si", 0.1388, 0.7384, 0.6915], ["O", 0.7988, 0.1231, 0.9177], ["O", 0.2456, 0.7009, 0.0048], ["O", 0.5026, 0.8133, 0.3731], ["Si", 0.0303, 0.1579, 0.1177], ["O", 0.4618, 0.182, 0.5507], ["O", 0.6796, 0.6856, 0.3293], ["Si", 0.2481, 0.9275, 0.2029], ["Ca", 0.2704, 0.0729, 0.9641], ["O", 0.8927, 0.4559, 0.1229], ["O", 0.3497, 0.574, 0.6729], ["Ca", 0.4875, 0.949, 0.8469], ["Si", 0.2587, 0.7787, 0.9025], ["O", 0.82, 0.3339, 0.9554], ["O", 0.9173, 0.9985, 0.3644], ["O", 0.8068, 0.4544, 0.5545], ["O", 0.6513, 0.2558, 0.2818], ["O", 0.0157, 0.3895, 0.2839], ["O", 0.0108, 0.4288, 0.9387], ["O", 0.2839, 0.2854, 0.8839], ["O", 0.6834, 0.9745, 0.0308], ["Si", 0.259, 0.9761, 0.432], ["Si", 0.556, 0.3428, 0.8217], ["O", 0.3094, 0.8551, 0.4489], ["O", 0.3315, 0.3618, 0.0736], ["O", 0.1376, 0.6011, 0.6855], ["Si", 0.5408, 0.3223, 0.3069], ["Ca", 0.0049, 0.9286, 0.0444], ["O", 0.8118, 0.5098, 0.7637], ["Si", 0.7349, 0.2324, 0.9623], ["O", 0.3123, 0.4553, 0.2692], ["O", 0.2861, 0.904, 0.9054], ["O", 0.0445, 0.799, 0.6351], ["Si", 0.4601, 0.0267, 0.1146], ["Ca", 0.4125, 0.5175, 0.4445], ["O", 0.8929, 0.315, 0.7086], ["O", 0.5117, 0.9061, 0.1353], ["Ca", 0.4719, 0.6193, 0.9587], ["Si", 0.6123, 0.8666, 0.0625], ["Si", 0.7575, 0.9926, 0.9201], ["Si", 0.4256, 0.1805, 0.6763], ["O", 0.5023, 0.3748, 0.1928], ["Si", 0.6265, 0.7919, 0.3999], ["O", 0.663, 0.6045, 0.8985], ["O", 0.4827, 0.7432, 0.6582], ["Si", 0.8391, 0.4211, 0.6703], ["Si", 0.3656, 0.7023, 0.7002], ["Ca", 0.1386, 0.5561, 0.8902], ["O", 0.352, 0.6604, 0.3588], ["Si", 0.3463, 0.3869, 0.9463], ["O", 0.9717, 0.263, 0.064], ["O", 0.4943, 0.2787, 0.7306], ["O", 0.5374, 0.1072, 0.183], ["O", 0.1574, 0.8917, 0.1213], ["O", 0.0555, 0.2615, 0.4386], ["O", 0.6128, 0.4455, 0.7603], ["O", 0.2737, 0.2399, 0.4582], ["O", 0.1956, 0.9718, 0.3151], ["O", 0.8807, 0.5591, 0.3181], ["O", 0.9399, 0.0669, 0.1576], ["O", 0.6909, 0.7852, 0.1315], ["O", 0.8715, 0.7517, 0.2296], ["O", 0.0941, 0.1002, 0.0214], ["Si", 0.9567, 0.6741, 0.2971], ["O", 0.0867, 0.2023, 0.2287], ["Si", 0.3863, 0.18, 0.4428], ["Si", 0.3913, 0.439, 0.1662], ["Si", 0.6573, 0.1573, 0.196], ["O", 0.4513, 0.0583, 0.9898], ["O", 0.4497, 0.2368, 0.3449], ["O", 0.3661, 0.7236, 0.8311], ["Si", 0.9265, 0.3794, 0.0216], ["O", 0.3319, 0.021, 0.1541], ["O", 0.3035, 0.5021, 0.9118], ["O", 0.563, 0.5924, 0.5214], ["O", 0.7087, 0.8722, 0.3333], ["O", 0.8589, 0.9104, 0.9294], ["O", 0.0357, 0.5982, 0.2128], ["O", 0.6496, 0.7836, 0.5288], ["O", 0.5711, 0.8023, 0.9572], ["O", 0.3008, 0.2308, 0.6756], ["Ca", 0.7265, 0.7785, 0.851], ["Si", 0.5889, 0.6888, 0.6001], ["O", 0.6813, 0.955, 0.8219], ["O", 0.6431, 0.2635, 0.877], ["Si", 0.9557, 0.4913, 0.2311], ["O", 0.6715, 0.6544, 0.6992], ["Si", 0.7445, 0.7752, 0.2488], ["O", 0.2634, 0.7672, 0.6518], ["Si", 0.687, 0.5503, 0.7856], ["Ca", 0.1444, 0.1748, 0.5669], ["Si", 0.2316, 0.5145, 0.6452], ["Ca", 0.2699, 0.6478, 0.1839], ["O", 0.2049, 0.4149, 0.7296], ["O", 0.364, 0.0529, 0.418], ["O", 0.7453, 0.0713, 0.2392], ["O", 0.1172, 0.2187, 0.7607], ["Ca", 0.9669, 0.2348, 0.8472], ["O", 0.4266, 0.071, 0.7398], ["O", 0.8887, 0.2085, 0.3048], ["Si", 0.374, 0.7859, 0.3592], ["Si", 0.007, 0.2587, 0.3217], ["O", 0.695, 0.2116, 0.082]]}, "structure_after_r2scan": {"lattice_angstrom": [[11.942, -0.148, 0.362], [-0.148, 11.436, 0.386], [0.362, 0.386, 13.112]], "sites_fractional": [["Ca", 0.2152, 0.4245, 0.3761], ["O", 0.1282, 0.9969, 0.5086], ["O", 0.9699, 0.7256, 0.4046], ["O", 0.54, 0.4128, 0.3903], ["O", 0.4837, 0.3366, 0.9084], ["O", 0.1198, 0.7402, 0.8243], ["Ca", 0.9697, 0.8883, 0.4887], ["Ca", 0.7014, 0.4959, 0.4183], ["O", 0.2022, 0.4504, 0.5511], ["Si", 0.8516, 0.0769, 0.2958], ["O", 0.3195, 0.794, 0.2642], ["O", 0.4059, 0.5551, 0.1036], ["Si", 0.2389, 0.287, 0.7666], ["Si", 0.1103, 0.7481, 0.6973], ["O", 0.832, 0.1327, 0.9261], ["O", 0.2264, 0.6919, 0.9848], ["O", 0.4787, 0.7753, 0.3931], ["Si", 0.0262, 0.1496, 0.1401], ["O", 0.4885, 0.1926, 0.5624], ["O", 0.6772, 0.6789, 0.3333], ["Si", 0.2506, 0.9126, 0.2259], ["Ca", 0.2706, 0.0779, 0.9772], ["O", 0.9372, 0.4842, 0.1017], ["O", 0.3201, 0.5847, 0.6671], ["Ca", 0.5443, 0.9642, 0.8473], ["Si", 0.23, 0.7861, 0.8885], ["O", 0.8366, 0.3568, 0.9612], ["O", 0.8595, 0.9811, 0.3856], ["O", 0.8236, 0.4024, 0.5105], ["O", 0.6178, 0.3009, 0.2291], ["O", 0.0141, 0.4007, 0.2824], ["O", 0.0466, 0.3867, 0.9428], ["O", 0.2759, 0.2673, 0.8857], ["O", 0.7001, 0.9573, 0.0175], ["Si", 0.2409, 0.9658, 0.446], ["Si", 0.5846, 0.3588, 0.8226], ["O", 0.2788, 0.829, 0.456], ["O", 0.3333, 0.3387, 0.0632], ["O", 0.1009, 0.6079, 0.6749], ["Si", 0.5106, 0.3223, 0.3077], ["Ca", 0.0076, 0.9068, 0.0773], ["O", 0.7884, 0.4896, 0.6918], ["Si", 0.7538, 0.2428, 0.9576], ["O", 0.2233, 0.4714, 0.2001], ["O", 0.2297, 0.9191, 0.9062], ["O", 0.0039, 0.8163, 0.6633], ["Si", 0.4647, 0.0101, 0.1054], ["Ca", 0.4126, 0.4702, 0.5149], ["O", 0.9257, 0.3097, 0.6821], ["O", 0.517, 0.8817, 0.1261], ["Ca", 0.4522, 0.6292, 0.9484], ["Si", 0.6192, 0.84, 0.0507], ["Si", 0.7954, 0.9898, 0.9232], ["Si", 0.4683, 0.2144, 0.683], ["O", 0.4036, 0.3678, 0.2468], ["Si", 0.6106, 0.7879, 0.3924], ["O", 0.8053, 0.638, 0.8382], ["O", 0.4708, 0.7532, 0.6435], ["Si", 0.8489, 0.396, 0.6246], ["Si", 0.3466, 0.7217, 0.6925], ["Ca", 0.1516, 0.5409, 0.8939], ["O", 0.322, 0.6059, 0.3992], ["Si", 0.3553, 0.3643, 0.9412], ["O", 0.949, 0.2568, 0.1012], ["O", 0.5563, 0.3215, 0.7097], ["O", 0.529, 0.1018, 0.1716], ["O", 0.1503, 0.8577, 0.1688], ["O", 0.0882, 0.2684, 0.4229], ["O", 0.6178, 0.4991, 0.8217], ["O", 0.3185, 0.2836, 0.4698], ["O", 0.2222, 0.9874, 0.3237], ["O", 0.862, 0.5602, 0.2904], ["O", 0.9358, 0.0474, 0.1921], ["O", 0.6902, 0.7544, 0.1269], ["O", 0.8654, 0.7825, 0.2295], ["O", 0.0942, 0.091, 0.0502], ["Si", 0.9373, 0.6881, 0.2988], ["O", 0.0948, 0.1994, 0.2321], ["Si", 0.4061, 0.1799, 0.468], ["Si", 0.3439, 0.4362, 0.152], ["Si", 0.6439, 0.1765, 0.1807], ["O", 0.4596, 0.0446, 0.9862], ["O", 0.4817, 0.1915, 0.3621], ["O", 0.3448, 0.7435, 0.816], ["Si", 0.9463, 0.3741, 0.0282], ["O", 0.3317, 0.998, 0.1468], ["O", 0.3281, 0.4922, 0.8991], ["O", 0.5709, 0.5762, 0.5436], ["O", 0.6663, 0.8803, 0.3012], ["O", 0.9058, 0.9149, 0.9359], ["O", 0.0378, 0.6324, 0.2207], ["O", 0.6462, 0.7935, 0.5097], ["O", 0.5711, 0.7861, 0.9527], ["O", 0.3477, 0.2862, 0.688], ["Ca", 0.8643, 0.8151, 0.7925], ["Si", 0.5882, 0.6954, 0.597], ["O", 0.7391, 0.9643, 0.8187], ["O", 0.6815, 0.2731, 0.8605], ["Si", 0.9646, 0.5064, 0.218], ["O", 0.6701, 0.6848, 0.6925], ["Si", 0.728, 0.7761, 0.2397], ["O", 0.2378, 0.7938, 0.6568], ["Si", 0.724, 0.5797, 0.766], ["Ca", 0.1564, 0.1894, 0.5592], ["Si", 0.1982, 0.5142, 0.6523], ["Ca", 0.2358, 0.6646, 0.1555], ["O", 0.1842, 0.4189, 0.7534], ["O", 0.3397, 0.053, 0.4827], ["O", 0.7331, 0.1056, 0.2445], ["O", 0.1439, 0.1945, 0.744], ["Ca", 0.9865, 0.2488, 0.829], ["O", 0.4682, 0.1025, 0.7573], ["O", 0.8974, 0.2049, 0.3293], ["Si", 0.347, 0.7427, 0.3809], ["Si", 0.0223, 0.2621, 0.3231], ["O", 0.688, 0.213, 0.0637]]}, "run_times": ["r²SCAN and HSE06 on the channel's crystal in our DFT code (8 atoms): 46 s on 16 vCPUs (Intel Xeon).", "melt, quench and vibrations of the glass with PET-MAD, 6 runs (116 atoms): 2,373 to 3,043 s each on 4 vCPUs (AMD EPYC).", "r²SCAN relaxation of the glass in our DFT code, 6 runs (116 atoms): 282 to 1,093 s each on 16 vCPUs (AMD EPYC, Intel Xeon).", "levels of the glass in our DFT code, once with HSE06 and twice with dielectric-dependent PBE0, 6 runs (116 atoms): 269 to 482 s each on 16 vCPUs (AMD EPYC, Intel Xeon).", "melt and quench of the insulator on the channel with PET-MAD, 10 runs (243 atoms): 839 to 1,523 s each on 16 vCPUs (AMD EPYC, Intel Xeon).", "r²SCAN relaxation of the stack in our DFT code, 10 runs (243 atoms): 170 to 645 s each on 16 vCPUs (AMD EPYC, Intel Xeon)."]}